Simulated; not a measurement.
{"formula": "CrRh3Pt12", "space_group": "P4/mmm", "property": "magnetic ground state among collinear orders", "method": {"name": "r²SCAN", "program": "dft", "known_error": "On metals of V to Ni other than oxides and halides in our tests, it told rightly whether a magnet has a net moment or is an antiferromagnet in 82 of 96, made strong magnets' net moments 14% too large on average, and gave moments to 13 of 22 that have no magnetic order. Its competing phases and elements may have used any of our builds. Put on one zero, their energies agreed within 0.13 meV per atom in nine of ten, but about one magnetic run in fifty ended in another state."}, "notes": ["The moments are spins alone, and a site's is that within a sphere whose radius is about 0.4 of its atom's shortest bond.", "A label such as Rh1 counts that element's sites, in the structure's order.", "Moments that are too large can reverse the polarisation's sign, as they do in iron.", "r²SCAN puts the magnetic metals Cr, Fe and Co too low in energy beside many of their compounds, so one that has been made can seem unstable, most of all where that element is among its competing phases.", "In our tests r²SCAN made most magnetic metals' net moments too large, a few by over half. A weak moment can be several times too large, and even a large one may not be real."], "caution": "Some of these results are doubtful; see the notes after them.", "structure": {"cell": {"a": 3.901, "c": 15.679}, "sites": [["Cr", "1a", 0, 0, 0], ["Rh", "1b", 0, 0, 0.5], ["Rh", "2g", 0, 0, 0.2509], ["Pt", "1c", 0.5, 0.5, 0], ["Pt", "1d", 0.5, 0.5, 0.5], ["Pt", "2h", 0.5, 0.5, 0.2491], ["Pt", "4i", 0, 0.5, 0.1237], ["Pt", "4i", 0, 0.5, 0.3751]], "relaxed_in": "r²SCAN", "starting_structure": "a calculated one from the Alexandria database"}, "values": {"magnetic_order": "ferrimagnetic", "kind_of_order_is_decided_in_this_method": true, "net_moment_μB_per_formula_unit": 2.31, "magnetisation_T": 0.11, "site_moments_μB": {"Cr": -3.13, "Rh1": 0.51, "Rh2": 0.88, "Pt1": 0.12, "Pt2": 0.44, "Pt3": 0.28, "Pt4": 0.21, "Pt5": 0.38}, "spin_polarisation_at_fermi_level_percent": -15, "list_of_orders": [{"order": "spins opposed in all of the Cr–Cr pairs at 3.90 Å and none at 15.68 Å", "energy_meV_per_magnetic_atom": -3.8}, {"order": "parallel spins on Cr with Rh2 opposed", "energy_meV_per_magnetic_atom": 0}, {"order": "spins opposed in none of the Cr–Cr pairs at 3.90 Å and half at 15.68 Å", "energy_meV_per_magnetic_atom": 23}, {"order": "spins opposed in all of the Cr–Cr pairs at 3.90 Å and all at 15.68 Å", "energy_meV_per_magnetic_atom": 39}]}, "ground_state": {"method": "r²SCAN", "program": "dft", "energy_above_hull_meV_per_atom": 11}, "notes_on_the_results": {"notes": ["By their coarse meshes of k-points, the list's energies can be several meV off.", "The polarisation is averaged over about 0.1 eV, and is negative since it favours the minority spin.", "This is the lowest state found from eight collinear starts. The list's distances and energies, per Cr, are from rougher runs with fewer k-points, on the structure relaxed from parallel spins. With the two compared states relaxed and with the full k-points, the best other state whose large spins aren't parallel lies 30 meV per Cr higher. The list leaves out further states, from +48 up.", "Its bands and formation energy have no values with spin–orbit coupling, since the further runs for that didn't find the crystal's magnetic state again.", "The sizes of their spin moments in μB with the coupling, and in brackets without it, are: Cr 3.11 (3.13), Rh 0.21 to 0.57 (0.18 to 0.77), Pt 0.04 to 0.22 (0.07 to 0.33), net 0.24 (0.78) per formula unit.", "The ground state leaves out spin–orbit coupling, which is strong on Rh, and can change or remove the moments, and with them the order and any gap."]}}